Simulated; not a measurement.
{"formula": "Mn3SnN", "space_group": "Pm-3m", "property": "surface energy and work function", "of": {"face": "(1 1 1)", "termination": "half a plane of N, with Mn3Sn at 1.17 Å beneath it as cut"}, "method": {"name": "r²SCAN on a slab", "program": "dft", "known_error": "In our r²SCAN tests on four faces of Fe and Ni, work functions were 0.25 to 1.0 eV too low, and Fe's mean surface energy matched measurement; other magnets' are untested."}, "notes": ["The slab was started in the crystal's magnetic order, and no other was tried at the face.", "The surface stress is rough: in our test on one face of a metal, it went from 0.8 to 1.9 N/m with the mesh and the thickness.", "The moments are sizes, for each element's outermost atoms, however deep those lie. Each is within a sphere whose radius is about 0.4 of its atom's shortest bond, so a change in that bond at the face changes the value by that alone.", "The cut leaves half of one plane on each side, and a face that ends in a whole plane can have very different values.", "The cut breaks 20.6 Mn–Mn (2.85 to 2.93 Å), 20.6 Mn–Sn (2.85 to 2.93 Å) and 10.3 Mn–N (2.04 Å) bonds per nm², for the two new faces together.", "The slab is bare and stoichiometric. A learned potential (PET-OMat) chose its cut and starting positions, from which r²SCAN relaxed it. A reconstruction may have been missed, and no other thickness was tried.", "The values leave out spin–orbit coupling.", "The remaining notes are on the crystal's structure and ground state.", "A non-collinear magnetic order, of which none was calculated, may be lower.", "r²SCAN can give a metal moments that are too large, or that the real one lacks, and can choose the wrong order.", "r²SCAN's large moments on Mn made several metals' volumes over 5% too large in our tests."], "caution": "The crystal's structure or ground state is in some doubt; see the notes after the results.", "values": {"surface_energy_J_per_m2": 1.13, "work_function_eV": 4.58, "tensile_surface_stress_averaged_over_directions_N_per_m": 1.0, "outer_atoms_move_out_from_slab_middle_A": {"N": -0.31}, "moment_within_spheres_of_topmost_atoms_μB": {"Mn": {"least": 3.01, "greatest": 3.53}}, "their_moment_within_spheres_in_the_crystal_μB": {"Mn": 3.17}}, "structure": {"cell": {"a": 4.087}, "sites": [["Mn", "3c", 0, 0.5, 0.5], ["Sn", "1a", 0, 0, 0], ["N", "1b", 0.5, 0.5, 0.5]], "relaxed_in": "r²SCAN", "starting_structure": "a measured one from the Crystallography Open Database", "slab": {"atoms": 60, "thickness_A": 14.0, "surface_cell": {"a": 5.86, "b": 9.96, "gamma": 88.2}}}, "ground_state": {"method": "r²SCAN", "program": "dft", "energy_above_hull_meV_per_atom": 0, "magnetic_order": "antiferromagnetic", "kind_of_order_is_decided_in_this_method": false}, "notes_on_the_results": {"notes": ["Another cut of this face gives 1.13 J/m², as the mean of its two sides.", "The remaining notes are on the crystal's structure and ground state.", "The magnetic order is undecided, since the lowest states are too close to rank with confidence.", "In its magnetic order, a distortion strains the crystal by up to 2.7%, which is averaged out in the structure that is given."]}, "run_times": {"this_property": ["The learned potential PET-OMat, first guess at the structure, which DFT may not use (10 atoms): 13 s on 4 vCPUs (AMD EPYC).", "The learned potential PET-OMat, screening and relaxations of candidate slabs, 3 runs (at most 96 atoms): from 45 s (1 face) to 1.9 min (7 faces) on 16 vCPUs, summing to 3.6 min.", "r²SCAN relaxation in a fixed cell, 5 runs (spin-polarised, cell with vacuum): from 64 s (30 atoms, 49 k-points, 5 steps) to 7.6 min (60 atoms, 28 k-points, 6 steps) on 16 vCPUs (AMD EPYC), summing to 15 min.", "r²SCAN single point, 8 runs (spin-polarised): from 39 s (10 atoms, 1,400 k-points) to 4.7 min (40 atoms, 70 k-points, cell with vacuum) on 16 vCPUs (AMD EPYC), summing to 16 min.", "r²SCAN single point (60 atoms, 60 k-points, spin-polarised, cell with vacuum): 4.4 min on 32 vCPUs (AMD EPYC).", "Together these used 12 vCPU-hours.", "These runs were for 5 cuts of its faces together."]}}